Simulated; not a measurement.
{"formula": "BaU2O7", "space_group": "I4_1/amd", "property": "Seebeck coefficient against doping and temperature", "of": {"carriers": "electrons"}, "method": {"name": "Boltzmann equation at a constant relaxation time, on HSE06's bands with spin–orbit coupling, as our own script fitted them to its levels and r²SCAN's", "program": "The DFT code and BoltzTraP2 26.3.1", "known_error": "In our only tests with gaps over 1 eV in r²SCAN, on three oxides and TiCoSb, whose gaps reach 2.2 eV, it fell short of all 14 measured coefficients, typically by a third."}, "notes": ["BoltzTraP2 interpolated the bands from 48 k-points that symmetry leaves distinct, and misses further points near the edges by about 1 meV.", "Each mass is that of one parabolic band with as many electrons and the same conductivity or Seebeck coefficient.", "The values without an axis are for grains of all orientations side by side.", "While one sign of carrier conducts, the coefficient depends on how the relaxation time changes with energy, and not on its length. The second set of values has scattering in proportion to the density of states, which in doped crystals missed measurements by more, nearly always falling short, and sometimes had the wrong sign.", "Doping only moves the Fermi level in the static crystal's bands, which is crude at 10²¹ per cm³. Phonon drag and polarons are left out, and whether the crystal can be so doped or so heated isn't calculated.", "The remaining notes are on the crystal's structure and ground state.", "Where empty 5f levels set the gap, that in r²SCAN can be far narrower than a hybrid functional's, and we haven't tested it against measurement.", "With spin–orbit coupling a gap in r²SCAN is usually too narrow, so it needn't be nearer the real one than the gap without."], "caution": "Some of these results are doubtful; see the notes after them.", "structure": {"origin_choice": 2, "cell": {"a": 7.16, "c": 11.995}, "sites": [["Ba", "4a", 0, 0.75, 0.125], ["U", "8d", 0, 0, 0.5], ["O", "4b", 0, 0.25, 0.375], ["O", "8e", 0, 0.25, 0.1539], ["O", "16f", 0.2383, 0, 0]], "relaxed_in": "r²SCAN", "starting_structure": "a calculated one from the Materials Project"}, "values": {"net_doping_per_cm3": [1e+18, 1e+19, 1e+20, 1e+21], "seebeck_coefficient_microvolt_per_K": {"300 K": [-754, -556, -360, -177], "600 K": [-826, -628, -430, -233], "900 K": [-851, -653, -454, -255]}, "seebeck_coefficient_with_scattering_by_density_of_states_microvolt_per_K": {"300 K": [-653, -455, -263, -106], "600 K": [-776, -578, -381, -194], "900 K": [-824, -626, -428, -233]}, "seebeck_coefficient_by_axis_microvolt_per_K": {"a": {"300 K": [-764, -566, -370, -187], "600 K": [-836, -637, -439, -242], "900 K": [-858, -660, -461, -262]}, "c": {"300 K": [-720, -522, -325, -135], "600 K": [-772, -574, -375, -174], "900 K": [-797, -599, -400, -198]}}, "conductivity_over_relaxation_time_1e18_per_ohm_m_s": {"300 K": [0.0047, 0.047, 0.46, 4.1], "600 K": [0.0032, 0.032, 0.32, 3.0], "900 K": [0.0024, 0.024, 0.24, 2.3]}, "conductivity_over_relaxation_time_by_axis_1e18_per_ohm_m_s": {"a": {"300 K": [0.0055, 0.055, 0.55, 5.0], "600 K": [0.0041, 0.041, 0.4, 3.9], "900 K": [0.0032, 0.032, 0.32, 3.1]}, "c": {"300 K": [0.003, 0.03, 0.29, 2.4], "600 K": [0.0014, 0.014, 0.14, 1.2], "900 K": [0.00083, 0.0083, 0.082, 0.73]}}, "fermi_level_above_the_conduction_band_bottom_eV": {"300 K": [-0.16, -0.1, -0.04, 0.03], "600 K": [-0.38, -0.27, -0.15, -0.02], "900 K": [-0.63, -0.45, -0.27, -0.08]}, "conductivity_mass_in_electron_masses": {"300 K": [6.0, 6.0, 6.1, 6.8], "600 K": [8.9, 8.9, 8.9, 9.5], "900 K": [12, 12, 12, 12]}, "seebeck_mass_in_electron_masses": {"300 K": [7.6, 7.6, 7.6, 7.8], "600 K": [6.6, 6.6, 6.6, 6.3], "900 K": [5.3, 5.3, 5.3, 5.1]}, "highest_power_factor_over_relaxation_time_1e10_W_per_m_K2_s": {"300 K": 13, "600 K": 16, "900 K": 15}, "doping_at_that_power_factor_per_cm3": {"300 K": 1e+21, "600 K": 1e+21, "900 K": 1e+21}, "seebeck_coefficient_at_that_power_factor_microvolt_per_K": {"300 K": -177, "600 K": -233, "900 K": -255}, "gap_of_these_bands_eV": 3.64}, "ground_state": {"method": "r²SCAN", "program": "dft", "energy_above_hull_meV_per_atom": 0, "magnetic_order": "none"}, "notes_on_the_results": {"notes": ["The electrons are so heavy that they may hop rather than move in bands, which the calculation assumes.", "The bands are r²SCAN's, corrected by a fit to HSE06's own levels at 47 k-points. Near the edges the fit misses a point that is left out of it by about 9 meV, on average.", "The bands have a gap of 3.64 eV, against a gap of 1.97 eV in r²SCAN with spin–orbit coupling. HSE06 places f bands only roughly, so these results would be unreliable if the narrow f bands of U lay near a band edge, which this calculation doesn't tell.", "Within 0.3 eV of their bottom, the conduction bands have minima at Γ (one valley), at Γ (one valley, 0.02 eV higher), at Γ (one valley, 0.15 eV higher) and at the zone-boundary point k = (0, 0, 1) (one valley, 0.17 eV higher). Here k is in the reciprocal axes of the conventional cell. Near the conduction band's bottom the fit misses one of HSE06's own levels by 37 meV, so a valley there may be only the fit's, and the electrons' masses and coefficients may be well off. Valleys with a barrier of under 15 meV between them count as one.", "The electrons are so heavy that their band is probably the f band of U, so these values are unreliable.", "The highest power factor is sought among the dopings of 10¹⁷ to 10²¹ per cm³ that give the coefficient the carriers' own sign, and leave the Fermi level within 0.5 eV of the gap. At 300, 600 and 900 K it is still rising at one of those limits."]}, "run_times": {"this_property": ["r²SCAN+SOC single point with band energies, 4 runs (20 atoms, 32 k-points): from 12 s (bands at 2 k-points) to 24 s (bands at 53 k-points) on 16 vCPUs (AMD EPYC), summing to 69 s.", "Gaussian-process model of a hybrid's correction to the bands, 4 runs: 1 to 3 s each on 4 vCPUs (AMD EPYC), summing to 6 s.", "HSE06+SOC single point with band energies, 4 runs (20 atoms, 16 k-points, light settings): from 12 min (bands at 9 k-points) to 15 min (bands at 12 k-points) on 32 vCPUs (AMD EPYC), summing to 53 min.", "BoltzTraP2, band interpolation and Boltzmann transport (20 atoms, 21 bands, 48 irreducible k-points): 8 s on 4 vCPUs (AMD EPYC).", "BoltzTraP2, band interpolation and search for valleys (20 atoms, 21 bands, 48 irreducible k-points): 3 s on 4 vCPUs (AMD EPYC).", "Together these used 28 vCPU-hours."]}}